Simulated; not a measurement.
{"formula": "CePS", "space_group": "Pnma", "property": "magnetic moments under pressure", "method": {"name": "r²SCAN, from cells of slightly less and more volume with the shape and atoms relaxed, at 0 K", "program": "dft", "known_error": "In our tests of r²SCAN on three strongly magnetic metals, the net moment's fall with pressure was within 12% of the measured one in two of them, but three times too small in YFe₂, and in 29 crystals whose d ln m/d ln V was 1 or more, another meta-GGA found no magnetic order in half, and typically differed by a factor of two in the rest."}, "notes": ["The remaining notes are on the crystal's structure and ground state.", "r²SCAN leaves the 4f electron of trivalent Ce at the Fermi level, which can make an insulator a metal. A partly filled 4f shell has several states in r²SCAN, and a calculation can end in one that is up to 0.1 eV per atom above the lowest.", "r²SCAN can give a metal moments that are too large, or that the real one lacks, and can choose the wrong order."], "caution": "Some of these results are doubtful; see the notes after them.", "structure": {"cell": {"a": 5.634, "b": 5.562, "c": 17.093}, "sites": [["Ce", "4c", 0.016, 0.25, 0.1372], ["Ce", "4c", 0.4821, 0.25, 0.8515], ["P", "8d", 0.1922, 0.0471, 0.5027], ["S", "4c", 0.0133, 0.25, 0.3118], ["S", "4c", 0.4865, 0.25, 0.6805]], "relaxed_in": "r²SCAN", "starting_structure": "a calculated one from the Materials Project"}, "values": {"log_moment_slope_with_log_volume": 0.36, "hydrostatic_bulk_modulus_GPa": 66.3}, "ground_state": {"method": "r²SCAN", "program": "dft", "energy_above_hull_meV_per_atom": 0, "magnetic_order": "ferromagnetic", "kind_of_order_is_decided_in_this_method": false}, "notes_on_the_results": {"notes": ["With 2% less and more volume (steps of 0.02 in ln V), and the shape and atoms relaxed, in the same magnetic order, the pressure changes by +1.36 and −1.29 GPa, which is a bulk modulus of 66.3 GPa. Each 1% of volume changes a by 0.32%, b by 0.30% and c by 0.38%.", "The integral of the spin density's size, which is 0.36 μB per atom, changes by −0.95% when squeezed and by +0.48% when stretched, so d ln m/d ln V is 0.36. The net moment changes by −0.007 and +0.001 μB per formula unit.", "Its elastic constants didn't settle whether the structure is mechanically stable, and these results are for it with its symmetry kept.", "The remaining notes are on the crystal's structure and ground state.", "The magnetic order is undecided, since the lowest states are too close to rank with confidence.", "The ground state's bands, in r²SCAN, touch or overlap only slightly, and that functional can close a real gap."]}, "run_times": {"this_property": ["r²SCAN relaxation in a fixed cell, 6 runs (24 atoms, 168 k-points, spin-polarised): from 5.9 min (3 steps) to 10 min (5 steps) on 16 vCPUs (AMD EPYC), summing to 52 min."]}}